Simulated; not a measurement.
{"formula": "CrTiO3(OH)", "space_group": "Pmc2_1", "property": "orbital make-up of the electronic states", "method": {"name": "r²SCAN+U (U = 1 eV on Cr and 1.4 eV on Ti), with Löwdin's projections of the states", "program": "our DFT code", "known_error": "In our tests on eleven compounds of Cr to Ni, VASP's U, which acts on other orbitals than our DFT code's, gave the d states 1 to 9 points more of the valence edge, in one made the lowest empty state another band's, and moved the d states' centre up by up to 0.4 eV and the anion's p down by up to 0.6 in the five where those were compared, while another choice of orbitals often changes a share by 10 to 60% of itself."}, "notes": ["Our DFT code projects the states on free atoms' orbitals, made orthogonal by Löwdin's method, and our own script averages over energy, so counts and shares are approximate.", "A shell's centre is the mean energy of the middle 80% of its filled states, over all its element's atoms, and its marks are the means around their 10% and 90% points. Its count includes its share of the bonds, so a formally empty shell has one too.", "What a shell has below the lowest energy that is counted, as in the 2s bands of N, O and F, is left out, so its count can be short.", "Energies are from the valence-band top, and states are counted down to −12 eV. A shell may have gaps between its marks, so its centre is a mean and needn't be a level. Weight in a distant band can pull a mark far out, and the centre too.", "The U lowers the filled states of the shell that it acts on and raises the empty ones, so these figures depend on its size.", "The shares of the highest filled and the lowest empty state are means over any states that are degenerate with them. Those within 0.3 eV can differ, since a flatter band nearby can outweigh that state.", "The rest of the states lies in shells that aren't named, such as most elements' outer s, or in no orbital, as between the atoms. Most metals' empty p shells aren't projected on, so their neighbours' counts and shares take in part of that weight.", "The remaining notes are on the crystal's structure and ground state.", "In our tests on oxides, the gap in r²SCAN with a U missed measured ones by 0.5 eV on average, and was about as often too wide as too narrow.", "r²SCAN+U can choose the wrong magnetic order, or give one to a crystal that really has none."], "structure": {"cell": {"a": 2.948, "b": 4.72, "c": 9.737}, "sites": [["Cr", "2a", 0, 0.2077, 0], ["Ti", "2b", 0.5, 0.302, 0.2829], ["O", "2a", 0, 0.084, 0.3582], ["O", "2a", 0, 0.4509, 0.168], ["O", "2b", 0.5, 0.0152, 0.1031], ["O", "2b", 0.5, 0.4163, 0.9139], ["H", "2b", 0.5, 0.1895, 0.6124]], "relaxed_in": "r²SCAN+U (U = 1 eV on Cr and 1.4 eV on Ti)", "starting_structure": "a calculated one, made by putting other elements into a structure from the Materials Project or the Crystallography Open Database and relaxing it with the learned potential PET-OMat"}, "values": {"filled_shells": {"Cr 3d": {"electrons_per_atom": 4.0, "centre_eV": -2.39, "lower_mark_eV": -5.4, "upper_mark_eV": -0.4}, "Ti 3d": {"electrons_per_atom": 1.9, "centre_eV": -4.03, "lower_mark_eV": -5.5, "upper_mark_eV": -1.8}, "O 2p": {"electrons_per_atom": 5.0, "centre_eV": -3.63, "lower_mark_eV": -6.2, "upper_mark_eV": -1.6}, "H 1s": {"electrons_per_atom": 0.3, "centre_eV": -7.54, "lower_mark_eV": -8.0, "upper_mark_eV": -3.7}}, "shares_within_0.3_eV_of_the_valence_band_top_percent": {"Cr 3d": 52, "O 2p": 42, "Ti 3d": 3, "the rest": 2}, "shares_within_0.3_eV_of_the_conduction_band_bottom_percent": {"Ti 3d": 75, "Cr 3d": 12, "O 2p": 9, "the rest": 3}, "shares_of_the_highest_filled_state_percent": {"Cr 3d": 50, "O 2p": 46, "Ti 3d": 1, "the rest": 3}, "shares_of_the_lowest_empty_state_percent": {"Ti 3d": 75, "Cr 3d": 17, "O 2p": 6, "the rest": 2}}, "ground_state": {"method": "r²SCAN+U", "program": "our DFT code", "energy_above_hull_meV_per_atom": 15, "magnetic_order": "antiferromagnetic"}, "run_times": {"this_property": ["Our DFT code, r²SCAN+U single point with density of states (28 atoms, 75 k-points, 726-point k-mesh for the density of states, spin-polarised): 3.0 min on 16 vCPUs (Intel Xeon)."]}}